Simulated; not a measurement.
{"formula": "Sr3Ca7", "space_group": "C2/m", "property": "Bader charges", "method": {"name": "r²SCAN, with Bader's analysis of the density", "program": "our DFT code", "known_error": "In our tests on over 100 crystals, our DFT code's and VASP's mean charges of an element differed by 0.01 e in the median, and by about 0.3 e at most, in perchlorates, where our DFT code's match a calculation with all the electrons."}, "notes": ["Sites are numbered by element in the order of the structure's list, and are given only where an element's atoms differ by 0.05 e or more.", "A Bader charge is not an oxidation state: in a salt it's usually smaller, and in an alloy it also counts how the atoms share the space.", "Our own script averages the atoms' charges, and gives any maximum of the density on a bond between two like atoms of a non-metal or metalloid to those atoms.", "Electrons between the atoms, as in an electride, count as an atom's unless the density has a maximum there."], "values": {"mean_charges_e": {"Sr": 0.84, "Ca": -0.36}, "charges_of_unlike_sites_e": {"Sr1": 0.89, "Sr2": 0.82, "Ca1": -0.4, "Ca2": -0.58, "Ca3": -0.03, "Ca4": -0.46}, "mean_basin_volumes_Å3": {"Sr": 33.4, "Ca": 52.8}}, "structure": {"cell": {"a": 20.657, "b": 5.744, "c": 8.084, "beta": 101.8}, "sites": [["Sr", "2a", 0, 0, 0], ["Sr", "4i", 0.1984, 0, 0.6025], ["Ca", "2c", 0, 0, 0.5], ["Ca", "4i", 0.1994, 0, 0.0976], ["Ca", "4i", 0.3993, 0, 0.1977], ["Ca", "4i", 0.4025, 0, 0.7003]], "relaxed_in": "r²SCAN", "starting_structure": "a calculated one from the Alexandria database"}, "ground_state": {"method": "r²SCAN", "program": "our DFT code", "energy_above_hull_meV_per_atom": 23, "magnetic_order": "none"}, "run_times": {"this_property": ["Our DFT code, r²SCAN single point with Bader charges (10 atoms, 200 k-points): 14 s on 16 vCPUs (AMD EPYC)."]}}